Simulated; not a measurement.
{"formula": "Sc6Zn3Al", "space_group": "P2_1/m", "property": "magnetic ground state among collinear orders", "method": {"name": "r²SCAN", "program": "dft", "known_error": "On metals with no moment on V to Ni or in an f shell in our tests, it told rightly whether a magnet has a net moment or is an antiferromagnet in 4 of 7, gave moments to 7 of 18 that have no magnetic order, and made weak magnets' moments several times too large. Its competing phases and elements may have used any of our builds. Put on one zero, their energies agreed within 0.13 meV per atom in nine of ten, but about one magnetic run in fifty ended in another state."}, "structure": {"cell": {"a": 8.471, "b": 4.708, "c": 10.407, "beta": 106.41}, "sites": [["Sc", "2e", 0.0337, 0.25, 0.4063], ["Sc", "2e", 0.249, 0.25, 0.9993], ["Sc", "2e", 0.3723, 0.25, 0.3263], ["Sc", "2e", 0.3854, 0.25, 0.6135], ["Sc", "2e", 0.6688, 0.25, 0.1888], ["Sc", "2e", 0.8526, 0.25, 0.8228], ["Zn", "2e", 0.1197, 0.25, 0.7186], ["Zn", "2e", 0.7257, 0.25, 0.5299], ["Zn", "2e", 0.9718, 0.25, 0.1208], ["Al", "2e", 0.546, 0.25, 0.8903]], "relaxed_in": "r²SCAN", "starting_structure": "a calculated one from the Alexandria database"}, "values": {"magnetic_order": "none", "kind_of_order_is_decided_in_this_method": true, "net_moment_μB_per_formula_unit": 0.0}, "ground_state": {"method": "r²SCAN", "program": "dft", "energy_above_hull_meV_per_atom": 54}, "notes_on_the_results": {"notes": ["No lower state came from starting with parallel or opposed spins."]}}